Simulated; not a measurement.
{"title": "SiHCl₃(g) → SiCl₃* + H*, at two neighbouring top atoms (bare Si and bare Si) on otherwise H-covered Si(111)", "sort": "dissociative adsorption", "process": "epitaxy on Si from the vapour, or its doping, pretreatment or contamination", "equation": "SiHCl₃(g) → SiCl₃* + H*", "surface": "H-covered Si(111): unreconstructed. Each dangling bond bears H, except at the reacting site. The site is two neighbouring top atoms (Si and Si), which are bare. What it costs to uncover a site isn't counted. In the equation, * marks a group on the surface.", "molecules": ["trichlorosilane"], "series": [{"series": "dissociative adsorption, as the face changes (reaction: SiHCl₃(g) → SiCl₃* + H*; crystal: Si; cover of the other sites: H)", "what_changes": "the face", "here": "(111), at two neighbouring top atoms (bare Si and bare Si)"}, {"series": "dissociative adsorption, as the reaction changes (crystal: Si; face: (111); cover of the other sites: H; at two neighbouring top atoms (bare Si and bare Si))", "what_changes": "the reaction", "here": "SiHCl₃(g) → SiCl₃* + H*"}], "method": {"slab": "The slab has 8 atomic layers, and was built at the bulk's r²SCAN+rVV10 lattice constants. Its lowest two layers are held, as is the underside's ending of H. The top's reconstruction and cover were chosen, and weren't tested against others. For this record DFT relaxed all but the 27 held atoms of the slab's 88 (Si₇₂H₁₆), in a periodic cell of 11.53 by 11.53 Å at 120° (1.15 nm²) that is 27.5 Å high.", "dft": "Plane-wave PAW DFT in our DFT code, with a cutoff of 510 eV (around which the plane waves fade out), a 2×2 mesh of k-points shifted from Γ by 0.5 and 0.5 of a step, Gaussian smearing of 0.02 eV and a dipole correction. Each gas is one molecule in a box, at the same cutoff. Structures were converged on r²SCAN+rVV10's own forces, to 0.03 eV/Å unless a doubt says otherwise, by our optimiser, in which a learned potential only chooses the next point. Each energy is then a single point with a search for lower electronic states, magnetic ones included. The values in HSE06-D3(BJ), rev-vdW-DF2 and RPBE are such single points on r²SCAN+rVV10's structures, and not those methods' own minima or saddles. RPBE has no dispersion term, so can put a state that dispersion binds, as it does a large adsorbed molecule, far too high.", "search": "Paths were searched with the potential PET-MAD (PET-MAD-S 1.6, learned from r²SCAN without spin), with D3(BJ) added. From 2 choices of reacting atoms it relaxed 95 poses with the bonds half made, tried to climb from 1 of them to saddles, and drove the bonds from 10 other starts, and found 10 paths, repeats included. One of the lowest paths was then tried in DFT. Each saddle has a negative curvature in DFT, and was followed down on both sides. A lower path, or another reaction altogether, may exist. Any barrier between the gas and the path's start wasn't searched for in DFT.", "zero_point_terms": "They are harmonic, from the vibrations of 12 atoms at and around the reacting bonds, with all the others held. Each is for r²SCAN+rVV10's own states, and needn't suit a method whose value is between others."}, "known_errors": ["This sort of step missed our check against measurements. Against 3 measured activation energies of hydrides' and HCl's sticking on Si(001) and Ge(001), with zero-point terms added and the lowest of our mechanisms for each, r²SCAN+rVV10 was off by 0.33 eV on average (98% of their mean size), and too low in each. On the same structures the error was 0.26 eV (77%) in HSE06-D3(BJ), 0.21 eV (62%) in rev-vdW-DF2, 0.19 eV (57%) in RPBE. An apparent activation energy of sticking is only a rough measure of the saddle's energy from the gas.", "In 94 random steps of this kind, a second search with two to four times the tries found a path more than 0.1 eV lower, or one with no barrier, in 6, where barriers averaged 1.0 eV. Six slower ones hadn't ended, and neither search can find a mechanism that wasn't among its routes.", "On our structures, mostly of non-metals, VASP's single points repeated 133 of r²SCAN+rVV10's barriers to 0.008 eV on average (1% of their mean size), and 159 reaction energies to 0.012 eV (1%). A finer k-mesh moved such values by under 0.01 eV on average (under 1%), and by 0.17 eV at most.", "Energies are electronic ones, extrapolated to no smearing, with no zero-point, thermal or entropy terms and no spin–orbit coupling. They hold for this slab and coverage, and the slab's size wasn't varied for this case."], "reacting_bonds": {"site_and_mechanism": "SiCl₃ goes to a surface Si atom and H to the other", "bonds_to_form": ["Si89–Si1", "H93–Si5"], "bonds_to_break": ["Si89–H93"]}, "outcome": "One saddle was found on the path.", "values": [{"quantity": "barrier", "definition": "The energy of the saddle less that of the path's start.", "eV": {"r²SCAN+rVV10": 0.21, "HSE06-D3(BJ)": 0.18, "rev-vdW-DF2": 0.01, "RPBE": 0.25}, "agreement": "The slab's 3 methods with dispersion span 0.20 eV, or 95% of r²SCAN+rVV10's value.", "zero_point_term_to_add_eV": {"r²SCAN+rVV10": -0.07}}, {"quantity": "saddle's energy from the gas", "definition": "The energy of the saddle less that of the reactants apart. It's negative where the saddle lies below the gas's level.", "eV": {"r²SCAN+rVV10": -0.12, "HSE06-D3(BJ)": -0.34, "rev-vdW-DF2": -0.36, "RPBE": 0.47}, "agreement": "The slab's 3 methods with dispersion agree on the sign, and span 0.24 eV, or 200% of r²SCAN+rVV10's value. RPBE, without dispersion, has the opposite sign to r²SCAN+rVV10.", "zero_point_term_to_add_eV": {"r²SCAN+rVV10": -0.07}}, {"quantity": "reverse barrier", "definition": "The energy of the saddle less that of the path's end.", "eV": {"r²SCAN+rVV10": 2.46, "HSE06-D3(BJ)": 2.49, "rev-vdW-DF2": 2.28, "RPBE": 2.23}, "agreement": "The slab's 3 methods with dispersion span 0.21 eV, or 9% of r²SCAN+rVV10's value.", "zero_point_term_to_add_eV": {"r²SCAN+rVV10": -0.08}}, {"quantity": "largest rise", "definition": "Each method's own largest rise from one state to a later one, between the reactants and the products, among the states that it calculated. In r²SCAN+rVV10 it's from the path's start to the saddle.", "eV": {"r²SCAN+rVV10": 0.21, "HSE06-D3(BJ)": 0.18, "rev-vdW-DF2": 0.01, "RPBE": 0.47}, "agreement": "The slab's 3 methods with dispersion span 0.20 eV, or 95% of r²SCAN+rVV10's value.", "zero_point_term_to_add_eV": {"r²SCAN+rVV10": -0.07}}, {"quantity": "adsorption energy", "definition": "The energy of the path's start less that of the reactants apart. It's negative where the gas binds, before it reacts. Only places near the reacting sites were searched.", "eV": {"r²SCAN+rVV10": -0.33, "HSE06-D3(BJ)": -0.53, "rev-vdW-DF2": -0.37, "RPBE": 0.22}, "agreement": "The slab's 3 methods with dispersion agree on the sign, and span 0.20 eV, or 61% of r²SCAN+rVV10's value. RPBE, without dispersion, has the opposite sign to r²SCAN+rVV10.", "zero_point_term_to_add_eV": {"r²SCAN+rVV10": 0.0}}, {"quantity": "reaction energy", "definition": "The energy of the path's end less that of the reactants apart. It's negative where the step releases energy. The product is the minimum in which this path ends, and may not be the lowest.", "eV": {"r²SCAN+rVV10": -2.59, "HSE06-D3(BJ)": -2.84, "rev-vdW-DF2": -2.64, "RPBE": -1.76}, "agreement": "The slab's 3 methods with dispersion agree on the sign, and span 0.25 eV, or 10% of r²SCAN+rVV10's value. RPBE, without dispersion, has the same sign as r²SCAN+rVV10.", "zero_point_term_to_add_eV": {"r²SCAN+rVV10": 0.01}}], "rate_constants": {"about": "log₁₀ of rates in s⁻¹ over one saddle at one site, by harmonic transition-state theory. Each takes its method's energies, and r²SCAN+rVV10's quantum vibrations of the atoms that the zero-point terms cover, with those under 50 cm⁻¹ raised to that. The spread is that of the methods with dispersion. It isn't the whole error, since tunnelling, other paths, anharmonic motion and the other atoms' entropy are left out. None is given where a barrier is too low for the theory, or from a molecule that the method binds by under 3kT. They haven't been checked against measurements, and aren't rates of growth or etching.", "tables": [{"of": "From the gas over the saddle. It's for a free site and an ideal gas at 1 Torr, and holds while adsorbed molecules mostly desorb again. None is given where they would mostly fill the site.", "rates": [{"celsius": 400, "log10_per_second": {"r²SCAN+rVV10": 2.4, "HSE06-D3(BJ)": 4.1, "rev-vdW-DF2": 4.2, "RPBE": -2.0}, "spread_in_decades": 1.8}, {"celsius": 600, "log10_per_second": {"r²SCAN+rVV10": 2.4, "HSE06-D3(BJ)": 3.6, "rev-vdW-DF2": 3.7, "RPBE": -1.1}, "spread_in_decades": 1.3}, {"celsius": 800, "log10_per_second": {"r²SCAN+rVV10": 2.4, "HSE06-D3(BJ)": 3.4, "rev-vdW-DF2": 3.5, "RPBE": -0.4}, "spread_in_decades": 1.1}, {"celsius": 1000, "log10_per_second": {"r²SCAN+rVV10": 2.4, "HSE06-D3(BJ)": 3.3, "rev-vdW-DF2": 3.3, "RPBE": 0.0}, "spread_in_decades": 0.9}]}, {"of": "From the path's start over the saddle. The molecule can desorb instead, so this doesn't rank gases by how readily they react.", "rates": [{"celsius": 400, "log10_per_second": {"r²SCAN+rVV10": 11.1, "HSE06-D3(BJ)": 11.3, "rev-vdW-DF2": null, "RPBE": null}}, {"celsius": 600, "log10_per_second": {"r²SCAN+rVV10": 11.4, "HSE06-D3(BJ)": 11.6, "rev-vdW-DF2": null, "RPBE": null}}, {"celsius": 800, "log10_per_second": {"r²SCAN+rVV10": 11.6, "HSE06-D3(BJ)": 11.7, "rev-vdW-DF2": null, "RPBE": null}}, {"celsius": 1000, "log10_per_second": {"r²SCAN+rVV10": null, "HSE06-D3(BJ)": 11.8, "rev-vdW-DF2": null, "RPBE": null}}]}, {"of": "Backwards from the path's end over the saddle.", "rates": [{"celsius": 400, "log10_per_second": {"r²SCAN+rVV10": -4.6, "HSE06-D3(BJ)": -4.9, "rev-vdW-DF2": -3.3, "RPBE": -2.9}, "spread_in_decades": 1.6}, {"celsius": 600, "log10_per_second": {"r²SCAN+rVV10": -0.5, "HSE06-D3(BJ)": -0.6, "rev-vdW-DF2": 0.6, "RPBE": 0.9}, "spread_in_decades": 1.2}, {"celsius": 800, "log10_per_second": {"r²SCAN+rVV10": 2.1, "HSE06-D3(BJ)": 2.0, "rev-vdW-DF2": 3.0, "RPBE": 3.2}, "spread_in_decades": 1.0}, {"celsius": 1000, "log10_per_second": {"r²SCAN+rVV10": 3.9, "HSE06-D3(BJ)": 3.8, "rev-vdW-DF2": 4.7, "RPBE": 4.9}, "spread_in_decades": 0.9}]}]}, "states": {"about": "All of these are r²SCAN+rVV10's, unless a key names another method. An atom's number is its place in the cell, and a bonded neighbour is any atom within about 1.3 times the sum of the covalent radii, which at a saddle can be a mere contact. Energies count from the surface before the step, with any arriving gas far away. An imaginary wavenumber is from DFT's curvature along a direction that the optimiser's model gave, so its size is a lower limit. Stiff vibrations are the harmonic ones above 1300 cm⁻¹, of the atoms around the reacting bonds alone. Bader's charges are left out where their basins were doubtful, and on a slab with covalent bonds between like atoms, where their signs can mislead. Löwdin's are on another scale, and are too positive by the electrons that their orbitals miss, as their mean shows. Atoms' moments are Hirshfeld's. A slab's gap and edges are those of the whole thin slab at its k-points, surface states and underside included, so they aren't the material's own. Those points omit Γ, so they can overstate even the slab's gap, and serve only to compare states. Where a molecule has no bound empty level, its LUMO is a state of its box. The dipole is the whole cell's, and is positive where its positive end is on top.", "in_order": [{"state": "the surface before the step", "is": "a minimum", "bonded_neighbours_Å": {"Si1": "Si10 2.33, Si14 2.33, Si13 2.33", "Si5": "Si18 2.33, Si14 2.33, Si17 2.33"}, "loewdin_charges_e": {"Si1": 0.03, "Si5": 0.03, "mean of all atoms": 0.04}, "moments_muB": {"cell": 0.0, "Si1": 0.58, "Si5": -0.58}, "gap_eV": {"r²SCAN+rVV10": 1.05, "HSE06-D3(BJ)": 1.42}, "band_edges_from_the_vacuum_eV": {"r²SCAN+rVV10": {"highest_filled": -5.02, "lowest_empty": -3.98}, "HSE06-D3(BJ)": {"highest_filled": -5.24, "lowest_empty": -3.82}}, "dipole_e_Å": -0.02}, {"state": "the arriving gas", "is": "a molecule of SiHCl₃", "lengths_Å": {"Si89–H93": 1.47}, "stiff_vibrations_per_cm": [2303], "bonded_neighbours_Å": {"Si89": "H93 1.47, Cl92 2.03, Cl90 2.03, Cl91 2.03", "H93": "Si89 1.47"}, "loewdin_charges_e": {"Si89": 1.09, "H93": -0.08, "mean of all atoms": 0.07}, "homo_lumo_gap_eV": {"r²SCAN+rVV10": 7.45, "HSE06-D3(BJ)": 8.21}}, {"state": "the path's start", "is": "a minimum", "energy_eV": -0.33, "lengths_Å": {"Si89–Si1": 3.71, "H93–Si5": 2.84, "Si89–H93": 1.47}, "stiff_vibrations_per_cm": [2252], "bonded_neighbours_Å": {"Si1": "Si10 2.32, Si14 2.32, Si13 2.33", "Si5": "Si18 2.33, Si14 2.33, Si17 2.33", "Si89": "H93 1.47, Cl90 2.03, Cl91 2.03, Cl92 2.03", "H93": "Si89 1.47"}, "loewdin_charges_e": {"Si1": 0.01, "Si5": 0.01, "Si89": 1.06, "H93": -0.11, "mean of all atoms": 0.04}, "moments_muB": {"cell": 0.0, "Si5": -0.54, "Si1": 0.52}, "gap_eV": {"r²SCAN+rVV10": 1.03, "HSE06-D3(BJ)": 1.4}, "dipole_e_Å": -0.13}, {"state": "the saddle", "is": "a saddle", "energy_eV": -0.12, "lengths_Å": {"Si89–Si1": 3.0, "H93–Si5": 2.14, "Si89–H93": 1.56}, "angles_deg": {"H93–Si89–Si1": 64, "Si89–H93–Si5": 170}, "imaginary_wavenumber_per_cm": 360, "stiff_vibrations_per_cm": [1534], "bonded_neighbours_Å": {"Si1": "Si14 2.32, Si13 2.34, Si10 2.35", "Si5": "Si14 2.31, Si17 2.33, Si18 2.35", "Si89": "H93 1.56, Cl91 2.05, Cl92 2.06, Cl90 2.06", "H93": "Si89 1.56"}, "loewdin_charges_e": {"Si1": 0.01, "Si5": 0.06, "Si89": 0.96, "H93": -0.1, "mean of all atoms": 0.04}, "moments_muB": {"cell": 0.0, "Si5": -0.31, "Si1": 0.29}, "gap_eV": {"r²SCAN+rVV10": 0.83, "HSE06-D3(BJ)": 1.19}, "dipole_e_Å": -0.36}, {"state": "the path's end", "is": "a minimum", "energy_eV": -2.59, "lengths_Å": {"Si89–Si1": 2.34, "H93–Si5": 1.49, "Si89–H93": 4.01}, "stiff_vibrations_per_cm": [2169], "bonded_neighbours_Å": {"Si1": "Si89 2.34, Si14 2.35, Si13 2.35, Si10 2.36", "Si5": "H93 1.49, Si18 2.34, Si14 2.35, Si17 2.35", "Si89": "Cl92 2.05, Cl91 2.05, Cl90 2.05, Si1 2.34", "H93": "Si5 1.49"}, "loewdin_charges_e": {"Si1": -0.01, "Si5": 0.15, "Si89": 0.92, "H93": -0.04, "mean of all atoms": 0.04}, "gap_eV": {"r²SCAN+rVV10": 1.26, "HSE06-D3(BJ)": 1.68}, "dipole_e_Å": -0.2}]}, "structures": {"about": "Positions in Å of the reacting groups and the atoms that hold them, with the vacuum along +z. The slab is periodic in its plane, so two bonded atoms may be printed a cell apart. The minima and saddles are r²SCAN+rVV10's.", "the path's start": "Si1 0.00 2.20 17.57; Si5 1.94 5.55 17.60; Si10 0.00 -0.02 16.90; Si13 -1.93 3.33 16.92; Si14 1.94 3.32 16.93; Si17 0.00 6.66 16.91; Si18 3.86 6.66 16.90; Si89 0.20 3.73 20.95; Cl90 0.48 5.18 22.34; Cl91 1.58 2.26 21.22; Cl92 -1.67 2.95 21.15; H93 0.36 4.32 19.62", "the saddle": "Si1 0.05 2.25 17.65; Si5 1.90 5.48 17.57; Si10 0.01 0.01 16.96; Si13 -1.90 3.33 16.92; Si14 1.96 3.28 16.84; Si17 0.00 6.65 16.89; Si18 3.84 6.65 16.96; Si89 0.40 3.56 20.33; Cl90 0.66 5.07 21.70; Cl91 1.70 2.08 20.90; Cl92 -1.53 2.93 20.68; H93 0.89 4.37 19.10", "the path's end": "Si1 0.00 2.22 17.68; Si5 1.94 5.56 17.66; Si10 0.00 -0.01 16.93; Si13 -1.93 3.34 16.93; Si14 1.94 3.33 16.93; Si17 0.00 6.66 16.92; Si18 3.85 6.65 16.86; Si89 0.00 2.22 20.02; Cl90 -0.03 4.11 20.80; Cl91 1.66 1.29 20.78; Cl92 -1.64 1.25 20.78; H93 2.00 5.59 19.15"}, "run_times": ["relaxations with the learned potential PET-MAD and D3(BJ) (88 atoms): 55 s on 8 vCPUs (AMD EPYC).", "r²SCAN+rVV10 relaxation in our DFT code, with the learned potential PET-MAD choosing the steps, 6 runs (88 to 93 atoms): 64 to 152 s each on 16 vCPUs (AMD EPYC, Intel Xeon).", "r²SCAN+rVV10 single point in our DFT code, with a search for lower electronic states, 9 runs (88 to 93 atoms): 74 to 265 s each on 16 vCPUs (AMD EPYC, AMD EPYC 9R45, Intel Xeon).", "search for the step's paths with the learned potential PET-MAD and D3(BJ) (93 atoms): 499 s on 16 vCPUs (AMD EPYC).", "r²SCAN+rVV10 relaxation of a molecule in our DFT code, with the learned potential PET-MAD choosing the steps (5 atoms): 15 s on 8 vCPUs (AMD EPYC).", "r²SCAN+rVV10 single point of a molecule in our DFT code, with a search for lower electronic states (5 atoms): 18 s on 8 vCPUs (AMD EPYC).", "r²SCAN+rVV10 search for saddles and their ends in our DFT code, with the learned potential PET-MAD choosing the steps (93 atoms): 794 s on 16 vCPUs (AMD EPYC).", "rev-vdW-DF2 single point of a molecule in our DFT code, with a search for lower electronic states (5 atoms): 12 s on 8 vCPUs (AMD EPYC).", "RPBE single point of a molecule in our DFT code, with a search for lower electronic states (5 atoms): 7 s on 8 vCPUs (AMD EPYC).", "HSE06-D3(BJ) single point of a molecule in our DFT code, with a search for lower electronic states (5 atoms): 16 s on 8 vCPUs (AMD EPYC).", "rev-vdW-DF2 single point in our DFT code, with a search for lower electronic states (88 atoms): 116 s on 16 vCPUs (AMD EPYC).", "RPBE single point in our DFT code, with a search for lower electronic states (88 atoms): 74 s on 16 vCPUs (AMD EPYC).", "HSE06-D3(BJ) single point in our DFT code, with a search for lower electronic states (88 atoms): 14 s on one H200.", "rev-vdW-DF2 single points on 3 structures in our DFT code, with a search for lower electronic states (93 atoms): 232 s on 16 vCPUs (AMD EPYC).", "RPBE single points on 3 structures in our DFT code, with a search for lower electronic states (93 atoms): 537 s on 16 vCPUs (Intel Xeon).", "HSE06-D3(BJ) single points on 3 structures in our DFT code, with a search for lower electronic states (93 atoms): 994 s on 16 vCPUs (AMD EPYC).", "r²SCAN+rVV10 force constants by finite differences in our DFT code, 4 runs (88 to 93 atoms): 1,102 to 3,592 s each on 16 vCPUs (AMD EPYC, Intel Xeon).", "r²SCAN+rVV10 force constants by finite differences in our DFT code (5 atoms): 65 s on 8 vCPUs (AMD EPYC)."]}